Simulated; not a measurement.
{"formula": "Na3PdRh3O8", "space_group": "R-3m", "property": "relaxed structure and formation energy", "method": {"name": "r²SCAN", "program": "dft", "known_error": "On oxides and halides in our tests, it missed measured formation enthalpies by 0.07 eV per atom and volumes by 1% on average. Its competing phases and elements may have used any of our builds. Put on one zero, their energies agreed within 0.13 meV per atom in nine of ten, but about one magnetic run in fifty ended in another state."}, "notes": ["A learned potential took the relaxation's first steps, and DFT finished it. No distortion of lower symmetry was looked for, except any that an order of spins or orbitals brings, so the crystal may be unstable against one.", "The hull is built from a list of measured and predicted phases of these elements, in the same method. Most of those were relaxed by a learned potential and then loosely by DFT, which in a few left the potential's cell as it was.", "In our tests the cohesive energies of 22 transition metals missed by 0.4 eV per atom on average, and a compound carries its elements' errors in proportion.", "A label such as O1 counts that element's sites, in the structure's order.", "The formation energy is relative to bcc Na, fcc Pd (ferromagnetic in r²SCAN, unlike the real metal; the moments lower that metal by about 10 meV per Pd atom), fcc Rh and O₂ molecules.", "Our list of phases has no other structure of this formula, so none was compared."], "caution": "Some of these results are doubtful; see the notes after them.", "structure": {"cell": {"a": 6.157, "c": 15.718}, "sites": [["Na", "9d", 0.5, 0, 0.5], ["Pd", "3a", 0, 0, 0], ["Rh", "9e", 0.5, 0, 0], ["O", "6c", 0, 0, 0.2665], ["O", "18h", 0.1646, 0.8354, 0.0649]], "relaxed_in": "r²SCAN", "before_relaxation": {"source": "a calculated one from the Alexandria database", "space_group": "R-3m", "cell": {"a": 6.266, "c": 15.936}, "sites": [["Na", "9d", 0.5, 0, 0.5], ["Pd", "3a", 0, 0, 0], ["Rh", "9e", 0.5, 0, 0], ["O", "6c", 0, 0, 0.2672], ["O", "18h", 0.1656, 0.8344, 0.0642]]}}, "values": {"formation_energy_eV_per_atom": -1.205, "energy_above_hull_meV_per_atom": 14, "cohesive_energy_eV_per_atom": 4.3, "band_gap_eV": 0.93, "gap_is_direct": true, "least_direct_gap_eV": 0.93, "density_g_per_cm3": 5.91, "volume_Å3_per_atom": 11.47, "magnetic_order": "none", "dimensions_of_bonding": 3, "is_polar": false, "nearest_neighbours_Å": {"Pd–O": 2.03, "Rh–O": 2.06, "Na–O": 2.37}, "neighbours": {"Na": "6 O (2 at 2.37 and 4 at 2.38 Å) [NaO₆ octahedron, angles 79 to 101°]", "Pd": "6 O at 2.03 Å [PdO₆ octahedron, angles 83 to 97°]", "Rh": "6 O at 2.06 Å [RhO₆ octahedron, angles 82 to 98°]", "O1": "3 Rh at 2.06 Å and 3 Na at 2.37 Å", "O2": "1 Pd at 2.03 Å, 2 Rh at 2.06 Å and 2 Na at 2.38 Å"}, "shortest_distances_of_other_pairs_Å": {"Na–Na": 3.08, "Pd–Rh": 3.08, "Rh–Rh": 3.08, "Na–Pd": 3.17, "Na–Rh": 3.17}, "lowest_mixture_of_other_formulas": [{"formula": "NaRh2O4", "space_group": "Pnma", "share_of_atoms": 0.467, "formation_energy_eV_per_atom": -1.208, "structure_is_from": "the Materials Project"}, {"formula": "NaRhO2", "space_group": "R-3m", "share_of_atoms": 0.267, "formation_energy_eV_per_atom": -1.351, "structure_is_from": "the Materials Project"}, {"formula": "Na2PdO3", "space_group": "Fddd", "share_of_atoms": 0.16, "formation_energy_eV_per_atom": -1.252, "structure_is_by_analogy": true}, {"formula": "NaPd3O4", "space_group": "Pm-3n", "share_of_atoms": 0.107, "formation_energy_eV_per_atom": -0.891, "structure_is_from": "the Materials Project"}], "energy_above_that_mixture_meV_per_atom": 14}, "notes_on_the_results": {"notes": ["Through its 6 O, Na shares edges with 4 Na, 2 Pd and 4 Rh, and corners with 6 Rh. Through its 6 O, Pd shares edges with 6 Na and 6 Rh. Through its 6 O, Rh shares edges with 4 Na, 2 Pd and 4 Rh, and corners with 6 Na.", "No moments survive from a start with parallel spins.", "The band gap is direct, at the zone-boundary point k = (0, 0.5, 1). The valence bands are as high at a point near k = (0, 0.37, 1.3), to within 0.01 eV. Here k is in the reciprocal axes of the conventional cell.", "In our tests on compounds of Rh, Ir, Pd, Pt or Au with oxygen or a halogen, so narrow a gap in r²SCAN was typically 45 to 65% narrower than HSE06's, which may itself be too wide."]}, "run_times": {"relaxation_and_ground_state": ["The learned potential PET-MAD, first guess at the structure, which DFT may not use (15 atoms): 11 s on 4 vCPUs (AMD EPYC).", "r²SCAN single point, 2 runs (15 atoms): 8 s (6×6×6 k-mesh) and 11 s (4×4×4 k-mesh, spin-polarised) on 4 vCPUs.", "r²SCAN relaxation (15 atoms, 5×5×5 k-mesh, 5 steps): 7 s on 16 vCPUs (Intel Xeon).", "r²SCAN single point with band energies (15 atoms, 5×5×5 k-mesh, bands at 102 k-points): 10 s on 16 vCPUs (Intel Xeon).", "r²SCAN single point with band energies, 2 runs (15 atoms, 5×5×5 k-mesh): 7 s (bands at 11 k-points) and 14 s (bands at 35 k-points) on 4 vCPUs.", "Together these used 7.9 vCPU-minutes."]}}